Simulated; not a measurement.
{"material": "amorphous SiO₂/largely crystalline HfO₂ with an oxide layer of 75% P and 25% Zr", "family": "dipole layers between amorphous silica and largely crystalline hafnia", "design": {"dopant": "Zr", "codopant": "P", "share": 75}, "added_cations_1e14_per_cm2": {"P": 5.44, "Zr": 1.81}, "method": "Learned potentials made this structure. NEP89 quenched the two films, and PET-MAD relaxed them, and then, with every mass set to 25 u, melted the middle of the stack at 5000 K, held it at 3200 K for 4.5 ps, cooled it to 1400 K in 9 ps and then to 100 K, and relaxed it. r²SCAN at 500 eV (PAW, Γ point, dipole correction) then relaxed it for up to 12 steps, towards 0.12 eV/Å. Atoms tagged 0 stayed where the potentials put them, and those tagged 2 moved as one body. The undoped stacks' and crystalline oxides' values were calculated beforehand in the DFT code, with the same PAW files. A threshold shift is the vacuum step of a blank, which is the same stack with a layer of HfO₂, less this stack's. In trials with P alone, no chain of bonds joined the silica to the hafnia in 3 of 16 cells. The shift of such a cell is that of two separate faces with the oxide between them, and not of a bonded gate stack.", "check_against_measurements": "This method missed its check: for six elements, differences between mean shifts were 0.32 V off, where 0.25 was allowed and predicting no change gives 0.44. That supports a large change's direction, and not its size. The other quantities are unchecked. No measured shift was compared for P. No measured shift was compared for Zr.", "limits": "There is no silicon channel, gate metal or fixed charge, and the layer was put at the interface by hand. The potentials have no explicit long-range electrostatics. PET-MAD's energies favour large dipoles more than r²SCAN's do, so it probably exaggerates differences between layers. The slab's free faces can set its gap. The melt's height is fixed by an assumed volume for each oxide, which the added thickness mostly repeats.", "note": "This is one small glass. Its step scatters from glass to glass by 0.6 to 1.2 V, depending on the layer, so only the mean of many is a prediction. A state's shares are as the DFT code divides it among the atoms, and another division would give other shares.", "zero_of_the_shifts": "The blank only adds HfO₂ to HfO₂, which should shift nothing, yet its vacuum step lies 0.26 ± 0.05 V from that of the stack with no layer, for an unknown cause. So the zero of these shifts is unsure by about that much, and those from the blank were mostly more negative than the measured ones.", "threshold_shift_of_all_cells_V": {"mean": -0.471, "standard_error": 0.108, "cells": 128, "mean_from_the_stack_with_no_layer": -0.206}, "r2SCAN": {"vacuum_step_hafnia_less_silica_eV": -2.63, "slab_gap_eV": 1.615, "highest_filled_state_shares": {"Si": 0.06, "O": 0.94, "Hf": 0.0, "P": 0.0, "Zr": 0.0}, "lowest_empty_state_shares": {"Si": 0.0, "O": 0.4, "Hf": 0.49, "P": 0.0, "Zr": 0.11}, "threshold_shift_V": 0.798, "largest_force_left_eV_per_angstrom": 0.068, "dopants": {"P": {"effective_coordination_number": 3.98, "oxygen_bond_angstrom": 1.536, "share_of_its_oxygens_on_Si": 0.25, "share_of_its_oxygens_on_Hf": 0.67}, "Zr": {"effective_coordination_number": 5.34, "oxygen_bond_angstrom": 2.083, "share_of_its_oxygens_on_Si": 0.08, "share_of_its_oxygens_on_Hf": 0.75}}, "Si_O_Si_bridges": 43, "oxygens_on_one_Si": 10, "O_O_bonds": 0}, "structure_from_the_learned_potentials": {"cell_angstrom": [10.5, 10.5, 30.0], "elements": "Si O O O O Si O Si O O O O O O O O Si O O O O Si Si O Si Si Si Si O O O O O O O O O Si O O O Si Si O O O Si O Si Si Si Si O O Si O O O O O O O Si Si O O Si Si O Si O O Hf O O O Hf O O Hf O Hf Hf Hf O O O Hf Hf Hf O O O O O O O O O O O Hf O Hf Hf O O O Hf Hf O Hf O Hf O O O O O Hf Hf O O O O O Hf O O O O Hf Hf O Hf O O O O O O O Hf Hf P O O P O O O O Zr O O O O O O O P O O O O O Zr P P O P", "tags": "111110011001101000000000011101110111111111001001100110110110101100000001212111111121211212121212122122221121111111212222212221112212211122221222111111111111111111111111111", "positions_angstrom": [[0.107, 9.221, 10.844], [5.764, 3.527, 10.879], [9.116, 1.305, 13.954], [1.017, 7.983, 11.14], [4.086, 10.475, 10.421], [8.188, 0.898, 6.773], [1.486, 5.811, 5.124], [4.429, 0.13, 11.992], [9.692, 6.25, 11.307], [5.612, 6.841, 7.12], [10.018, 4.666, 8.383], [8.115, 3.38, 9.69], [5.737, 4.562, 16.005], [2.063, 1.444, 7.744], [8.987, 1.622, 11.331], [3.98, 1.221, 5.795], [5.26, 0.381, 6.366], [0.76, 6.857, 7.439], [5.217, 0.581, 7.966], [10.128, 4.132, 5.877], [8.543, 2.496, 7.099], [6.962, 6.324, 7.919], [1.515, 7.2, 6.033], [6.756, 0.891, 5.961], [4.861, 9.972, 9.075], [0.479, 5.258, 11.122], [9.508, 2.651, 10.178], [8.626, 1.867, 15.363], [9.312, 0.175, 5.798], [3.11, 0.275, 12.941], [7.468, 5.109, 11.709], [1.31, 5.046, 12.52], [3.102, 7.544, 6.247], [10.022, 9.871, 12.271], [5.179, 1.524, 12.293], [5.4, 9.36, 12.452], [6.329, 9.451, 9.673], [1.989, 1.272, 13.578], [1.091, 10.366, 10.075], [10.354, 1.839, 9.048], [6.536, 5.487, 9.253], [5.013, 3.129, 12.225], [1.259, 4.335, 5.837], [4.125, 8.691, 8.381], [1.384, 5.611, 9.809], [7.865, 5.227, 7.053], [2.407, 1.551, 6.113], [8.654, 6.398, 13.724], [8.332, 6.391, 12.151], [0.943, 5.465, 8.26], [9.067, 4.085, 7.132], [7.847, 9.157, 9.095], [5.457, 3.614, 13.752], [0.387, 9.993, 7.663], [9.798, 0.93, 12.536], [7.227, 2.659, 15.057], [1.448, 0.438, 5.418], [10.408, 3.754, 10.915], [3.583, 3.874, 12.125], [7.754, 7.709, 8.352], [0.794, 1.569, 12.573], [8.077, 10.421, 8.118], [7.014, 4.385, 10.333], [2.504, 4.257, 13.286], [0.643, 8.482, 5.48], [5.111, 9.277, 6.041], [0.287, 9.986, 6.04], [4.492, 8.036, 6.925], [2.027, 2.975, 5.38], [0.948, 0.635, 8.664], [1.867, 4.512, 7.34], [2.392, 2.779, 14.056], [8.56, 9.743, 23.338], [7.321, 7.734, 11.865], [4.68, 9.736, 24.824], [6.001, 9.448, 20.781], [10.029, 0.771, 20.768], [8.924, 8.286, 16.268], [5.901, 0.865, 18.879], [1.87, 6.446, 15.701], [8.883, 0.753, 19.089], [4.404, 8.054, 20.733], [0.726, 0.982, 24.435], [0.441, 8.005, 20.769], [7.445, 0.994, 23.055], [7.303, 4.39, 19.951], [9.788, 4.283, 18.041], [5.977, 0.989, 24.448], [6.628, 5.098, 17.911], [3.318, 6.227, 23.344], [0.86, 9.843, 21.051], [1.871, 9.729, 24.862], [8.877, 6.632, 21.211], [4.68, 6.231, 24.825], [2.593, 6.242, 17.426], [1.872, 6.227, 24.862], [3.547, 9.824, 21.248], [7.125, 6.243, 24.876], [1.875, 2.728, 24.861], [9.685, 8.474, 19.277], [4.73, 4.487, 22.86], [0.728, 7.98, 24.439], [4.726, 0.984, 22.863], [0.727, 4.48, 24.438], [2.57, 5.792, 19.35], [6.158, 6.772, 20.831], [4.683, 2.739, 24.817], [7.443, 9.062, 14.007], [9.167, 9.707, 17.623], [7.68, 8.143, 20.34], [5.883, 2.575, 20.859], [4.917, 0.737, 20.751], [7.094, 3.174, 17.786], [9.232, 5.164, 19.881], [9.973, 0.994, 22.851], [4.892, 5.067, 18.997], [9.977, 7.988, 22.855], [4.73, 7.979, 22.866], [9.93, 9.743, 24.809], [5.977, 4.489, 24.45], [8.563, 6.243, 23.344], [5.545, 9.614, 16.716], [7.448, 7.991, 23.058], [7.126, 2.741, 24.87], [7.123, 9.741, 24.867], [8.637, 9.697, 21.286], [5.526, 4.792, 20.897], [0.665, 5.845, 20.016], [2.199, 0.98, 23.047], [9.931, 6.238, 24.817], [3.714, 6.005, 21.148], [8.561, 2.744, 23.339], [3.316, 9.73, 23.345], [2.371, 7.748, 19.992], [4.662, 0.857, 17.325], [8.084, 6.352, 18.773], [9.975, 4.491, 22.854], [2.204, 7.978, 23.054], [7.448, 4.496, 23.059], [2.2, 4.479, 23.049], [8.898, 2.609, 21.011], [9.933, 2.739, 24.811], [5.979, 7.987, 24.453], [3.316, 2.731, 23.34], [6.47, 8.389, 13.038], [9.605, 3.149, 15.821], [0.606, 10.014, 17.065], [1.717, 9.929, 16.036], [3.287, 2.475, 21.152], [4.942, 2.182, 15.856], [7.212, 8.896, 18.396], [6.201, 7.158, 16.88], [7.691, 7.261, 15.211], [2.461, 3.734, 19.139], [5.868, 7.269, 13.88], [1.86, 8.496, 15.496], [3.009, 10.425, 16.672], [3.445, 1.396, 19.025], [1.401, 0.422, 14.878], [0.218, 5.366, 15.951], [9.576, 4.528, 16.548], [4.788, 8.207, 18.66], [9.162, 9.086, 10.028], [2.865, 5.306, 14.481], [8.499, 0.724, 16.445], [8.265, 5.295, 16.296], [7.44, 2.257, 19.492], [5.837, 3.289, 15.213], [5.907, 8.462, 17.662], [1.102, 1.856, 19.969], [2.502, 2.387, 19.823]]}, "structure_after_r2SCAN": {"cell_angstrom": [10.5, 10.5, 30.0], "elements": "Si O O O O Si O Si O O O O O O O O Si O O O O Si Si O Si Si Si Si O O O O O O O O O Si O O O Si Si O O O Si O Si Si Si Si O O Si O O O O O O O Si Si O O Si Si O Si O O Hf O O O Hf O O Hf O Hf Hf Hf O O O Hf Hf Hf O O O O O O O O O O O Hf O Hf Hf O O O Hf Hf O Hf O Hf O O O O O Hf Hf O O O O O Hf O O O O Hf Hf O Hf O O O O O O O Hf Hf P O O P O O O O Zr O O O O O O O P O O O O O Zr P P O P", "tags": "111110011001101000000000011101110111111111001001100110110110101100000001212111111121211212121212122122221121111111212222212221112212211122221222111111111111111111111111111", "positions_angstrom": [[0.138, 9.135, 10.832], [5.765, 3.472, 10.752], [9.265, 1.358, 13.869], [0.94, 7.852, 11.186], [4.082, 10.515, 10.4], [8.188, 0.898, 6.773], [1.486, 5.811, 5.124], [4.457, 0.162, 11.956], [9.566, 6.183, 11.078], [5.612, 6.841, 7.12], [10.018, 4.666, 8.383], [8.167, 3.42, 9.682], [5.937, 4.692, 15.842], [2.063, 1.444, 7.744], [9.037, 1.652, 11.282], [3.98, 1.221, 5.795], [5.26, 0.381, 6.366], [0.76, 6.857, 7.439], [5.217, 0.581, 7.966], [10.128, 4.132, 5.877], [8.543, 2.496, 7.099], [6.962, 6.324, 7.919], [1.515, 7.2, 6.033], [6.756, 0.891, 5.961], [4.861, 9.972, 9.075], [0.493, 5.373, 11.075], [9.578, 2.716, 10.165], [8.778, 2.007, 15.222], [9.312, 0.175, 5.798], [3.171, 0.326, 12.937], [7.384, 5.074, 11.722], [1.33, 5.15, 12.489], [3.102, 7.544, 6.247], [10.08, 9.869, 12.243], [5.238, 1.536, 12.276], [5.385, 9.363, 12.401], [6.33, 9.458, 9.675], [2.034, 1.346, 13.49], [1.092, 10.307, 10.047], [10.397, 1.868, 9.044], [6.542, 5.501, 9.255], [5.036, 3.132, 12.121], [1.259, 4.335, 5.837], [4.125, 8.691, 8.381], [1.443, 5.618, 9.777], [7.865, 5.227, 7.053], [2.407, 1.551, 6.113], [8.734, 6.463, 13.556], [8.29, 6.375, 12.011], [0.943, 5.465, 8.26], [9.067, 4.085, 7.132], [7.855, 9.157, 9.096], [5.53, 3.699, 13.612], [0.387, 9.993, 7.663], [9.886, 0.933, 12.435], [7.387, 2.798, 14.865], [1.448, 0.438, 5.418], [10.481, 3.808, 10.914], [3.588, 3.837, 12.016], [7.754, 7.709, 8.352], [0.886, 1.571, 12.426], [8.077, 10.421, 8.118], [7.021, 4.373, 10.299], [2.539, 4.311, 13.169], [0.643, 8.482, 5.48], [5.111, 9.277, 6.041], [0.287, 9.986, 6.04], [4.492, 8.036, 6.925], [2.027, 2.975, 5.38], [0.948, 0.635, 8.664], [1.867, 4.512, 7.34], [2.38, 2.862, 13.984], [8.865, 9.871, 23.167], [7.251, 7.699, 11.734], [4.985, 9.864, 24.653], [6.267, 9.583, 20.596], [10.296, 0.905, 20.592], [9.1, 8.475, 16.057], [6.14, 1.01, 18.69], [2.077, 6.559, 15.474], [9.135, 0.879, 18.936], [4.672, 8.184, 20.571], [1.031, 1.11, 24.264], [0.709, 8.147, 20.581], [7.75, 1.122, 22.884], [7.589, 4.518, 19.769], [10.024, 4.437, 17.835], [6.282, 1.117, 24.277], [6.874, 5.23, 17.718], [3.622, 6.355, 23.173], [1.127, 9.973, 20.892], [2.176, 9.857, 24.691], [9.168, 6.771, 21.036], [4.985, 6.359, 24.654], [2.787, 6.344, 17.207], [2.177, 6.354, 24.692], [3.826, 9.957, 21.084], [7.43, 6.371, 24.705], [2.18, 2.856, 24.69], [9.926, 8.61, 19.103], [5.035, 4.615, 22.689], [1.033, 8.108, 24.268], [5.031, 1.112, 22.692], [1.032, 4.607, 24.267], [2.833, 5.945, 19.141], [6.44, 6.896, 20.669], [4.988, 2.867, 24.646], [7.533, 9.139, 13.786], [9.372, 9.841, 17.443], [7.945, 8.275, 20.174], [6.156, 2.703, 20.684], [5.182, 0.878, 20.568], [7.363, 3.314, 17.603], [9.495, 5.337, 19.662], [10.278, 1.122, 22.68], [5.151, 5.201, 18.826], [10.282, 8.116, 22.684], [5.035, 8.107, 22.695], [10.235, 9.871, 24.638], [6.282, 4.617, 24.279], [8.868, 6.371, 23.173], [5.761, 9.726, 16.555], [7.753, 8.119, 22.887], [7.431, 2.868, 24.699], [7.428, 9.868, 24.696], [8.922, 9.818, 21.123], [5.808, 4.918, 20.71], [0.932, 5.997, 19.8], [2.504, 1.107, 22.876], [10.236, 6.365, 24.646], [3.988, 6.133, 20.972], [8.866, 2.872, 23.168], [3.621, 9.858, 23.174], [2.646, 7.884, 19.815], [4.868, 0.965, 17.153], [8.324, 6.512, 18.594], [10.28, 4.619, 22.683], [2.508, 8.106, 22.883], [7.752, 4.624, 22.888], [2.504, 4.607, 22.878], [9.134, 2.7, 20.872], [10.238, 2.867, 24.64], [6.284, 8.114, 24.282], [3.62, 2.859, 23.169], [6.497, 8.416, 12.921], [9.778, 3.29, 15.633], [0.839, 10.077, 17.01], [1.893, 10.033, 15.917], [3.557, 2.606, 20.98], [5.13, 2.315, 15.735], [7.435, 9.031, 18.237], [6.423, 7.284, 16.73], [7.864, 7.401, 15.029], [2.728, 3.878, 18.984], [5.96, 7.339, 13.861], [2.054, 8.614, 15.357], [3.212, 10.56, 16.48], [3.675, 1.519, 18.854], [1.453, 0.523, 14.813], [0.414, 5.504, 15.725], [9.782, 4.67, 16.341], [5.025, 8.321, 18.508], [9.154, 9.074, 10.043], [3.052, 5.356, 14.32], [8.66, 0.904, 16.353], [8.473, 5.445, 16.125], [7.706, 2.383, 19.295], [5.997, 3.416, 15.046], [6.137, 8.586, 17.505], [1.357, 2.01, 19.818], [2.76, 2.526, 19.656]]}, "run_times": ["melt and quench of 2 cells with the learned potential PET-MAD, 64 runs (171 atoms): 2,041 to 5,690 s each on 4 vCPUs (AMD EPYC, Intel Xeon).", "r²SCAN relaxation, 128 runs (171 atoms): 149 to 889 s each on 16 vCPUs (AMD EPYC, Intel Xeon).", "HSE06 single point, 4 runs (171 atoms): 454 to 640 s each on 16 vCPUs (AMD EPYC, Intel Xeon)."]}